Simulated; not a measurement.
{"formula": "VCoNi2", "space_group": "I-4m2", "property": "plasma frequency and Fermi velocity", "method": {"name": "r²SCAN", "program": "The DFT code and BoltzTraP2 26.3.1", "known_error": "In our tests on 28 metals, its plasma frequencies missed the measured ones by 13% in the median and were mostly too high, most of all in the magnets Fe and FeSn, at 1.7 and 2.6 times the measured."}, "notes": ["BoltzTraP2 interpolated the bands from 399 irreducible k-points. The sums over the Fermi surface are at 300 K, without spin–orbit coupling. The plasma frequency is Drude's, unscreened. All electrons are taken to have one mean free path λ, which isn't calculated. Correlations that make electrons heavier are left out.", "These are the figures of the magnetic order that is given, and can change much with that order.", "The remaining notes are on the crystal's structure and ground state.", "r²SCAN puts the magnetic metals Cr, Fe and Co too low in energy beside many of their compounds, so one that has been made can seem unstable, most of all where that element is among its competing phases.", "r²SCAN can give a metal moments that are too large, or that the real one lacks, and can choose the wrong order."], "structure": {"cell": {"a": 3.55, "c": 6.985}, "sites": [["V", "2a", 0, 0, 0], ["Co", "2c", 0, 0.5, 0.25], ["Ni", "2b", 0, 0, 0.5], ["Ni", "2d", 0, 0.5, 0.75]], "relaxed_in": "r²SCAN", "starting_structure": "a calculated one from the Alexandria database"}, "values": {"plasma_frequency_eV": 3.95, "rms_fermi_velocity_1e5_m_per_s": 3.08, "resistivity_times_mean_free_path_1e-16_ohm_m2": 11.0, "lowest_plasma_frequency_eV": 3.81, "highest_plasma_frequency_eV": 4.01, "resistivity_times_mean_free_path_along_best_axis_1e-16_ohm_m2": 10.7, "resistivity_times_mean_free_path_along_worst_axis_1e-16_ohm_m2": 11.6, "spin_polarisation_of_current_percent": 17}, "ground_state": {"method": "r²SCAN", "program": "dft", "energy_above_hull_meV_per_atom": 38, "magnetic_order": "ferrimagnetic"}, "notes_on_the_results": {"notes": ["The plasma frequency is 4.01 eV in the ab plane and 3.81 along c, with a root mean square of 3.95.", "The resistivity times λ is 10.7 × 10⁻¹⁶ Ω m² in the ab plane and 11.6 along c, with a harmonic mean of 11.0.", "The mean plasma frequency is 3.01 eV for the majority spin and 2.55 eV for the minority spin, which add in squares. In these sums the two spins have 0.22 and 0.47 states per eV and atom, with root-mean-square velocities of 4.21 and 2.40 × 10⁵ m/s. With one relaxation time, the current's spin polarisation is 17%, in favour of the majority spin.", "The remaining notes are on the crystal's structure and ground state.", "Another structure of this formula, one built by analogy with a form of TaCoNi₂, in space group Amm2, lies 14 meV per atom below the crystal."]}, "run_times": {"this_property": ["r²SCAN single point with band energies (4 atoms, 4,800 k-points, bands at 153 k-points, spin-polarised): 64 s on 4 vCPUs (Intel Xeon).", "r²SCAN single point with band energies, 2 runs (4 atoms, 4,800 k-points, spin-polarised): 26 s (bands at 399 k-points) and 27 s (bands at 320 k-points) on 16 vCPUs (Intel Xeon).", "BoltzTraP2, band interpolation and Boltzmann transport, 2 runs (4 atoms, 10 bands): 8 s (153 irreducible k-points) and 10 s (399 irreducible k-points) on 4 vCPUs (Intel Xeon).", "Together these used 20 vCPU-minutes."]}}